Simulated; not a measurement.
{"formula": "Rb3Y3HfSe8", "space_group": "R-3m", "property": "band gap", "method": {"name": "HSE06, without phonons or spin–orbit coupling, but for the values that name the coupling", "program": "dft", "known_error": "In our tests on 150 semiconductors to which it gave 1 to 4 eV, HSE06 missed the measured gap by 0.3 eV on average, and was up to about 1 eV too narrow in ionic ones."}, "notes": ["The change that spin–orbit coupling makes to the gap is from HSE06 made self-consistent with it.", "In our tests on 16 gaps under 4 eV, HSE06 with the coupling was 0.2 eV narrower than measured on average, and it can be 1 eV narrower in an ionic crystal."], "values": {"band_gap_eV": 2.35, "gap_type": "direct", "valence_top_at": "Γ", "conduction_bottom_at": "Γ", "least_direct_gap_eV": 2.35, "band_gap_with_spin_orbit_eV": 2.18, "least_direct_gap_with_spin_orbit_eV": 2.18}, "structure": {"cell": {"a": 8.183, "c": 24.142}, "sites": [["Rb", "9d", 0.5, 0, 0.5], ["Y", "9e", 0.5, 0, 0], ["Hf", "3a", 0, 0, 0], ["Se", "6c", 0, 0, 0.2675], ["Se", "18h", 0.1581, 0.8419, 0.0633]], "relaxed_in": "r²SCAN+rVV10", "starting_structure": "a calculated one from the Alexandria database"}, "ground_state": {"method": "r²SCAN+rVV10", "program": "dft", "energy_above_hull_meV_per_atom": 7, "band_gap_eV": 1.88, "band_gap_with_spin_orbit_eV": 1.73, "magnetic_order": "none"}, "run_times": {"this_property": ["HSE06 single point with band energies (15 atoms, 25 k-points, bands at 2 k-points): 32 s on 16 vCPUs (Intel Xeon).", "HSE06 single point (15 atoms, 2×2×2 k-mesh): 17 s on 16 vCPUs (Intel Xeon).", "HSE06+SOC single point (15 atoms, 2×2×2 k-mesh): 55 s on 16 vCPUs (Intel Xeon).", "Together these used 28 vCPU-minutes."]}}